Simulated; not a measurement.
{"material": "amorphous SiO₂/largely crystalline HfO₂ with an oxide layer of 75% B and 25% Sn", "family": "dipole layers between amorphous silica and largely crystalline hafnia", "design": {"dopant": "Sn", "codopant": "B", "share": 75}, "added_cations_1e14_per_cm2": {"B": 5.44, "Sn": 1.81}, "method": "Learned potentials made this structure. NEP89 quenched the two films, and PET-MAD relaxed them, and then, with every mass set to 25 u, melted the middle of the stack at 5000 K, held it at 3200 K for 4.5 ps, cooled it to 1400 K in 9 ps and then to 100 K, and relaxed it. r²SCAN at 500 eV (PAW, Γ point, dipole correction) then relaxed it for up to 12 steps, towards 0.12 eV/Å. Atoms tagged 0 stayed where the potentials put them, and those tagged 2 moved as one body. The undoped stacks' and crystalline oxides' values were calculated beforehand in the DFT code, with the same PAW files. A threshold shift is the vacuum step of a blank, which is the same stack with a layer of HfO₂, less this stack's.", "check_against_measurements": "This method missed its check: for six elements, differences between mean shifts were 0.32 V off, where 0.25 was allowed and predicting no change gives 0.44. That supports a large change's direction, and not its size. The other quantities are unchecked. No measured shift was compared for B. No measured shift was compared for Sn.", "limits": "There is no silicon channel, gate metal or fixed charge, and the layer was put at the interface by hand. The potentials have no explicit long-range electrostatics. PET-MAD's energies favour large dipoles more than r²SCAN's do, so it probably exaggerates differences between layers. The slab's free faces can set its gap. The melt's height is fixed by an assumed volume for each oxide, which the added thickness mostly repeats.", "note": "This is one small glass. Its step scatters from glass to glass by 0.6 to 1.2 V, depending on the layer, so only the mean of many is a prediction. A state's shares are as the DFT code divides it among the atoms, and another division would give other shares.", "zero_of_the_shifts": "The blank only adds HfO₂ to HfO₂, which should shift nothing, yet its vacuum step lies 0.26 ± 0.05 V from that of the stack with no layer, for an unknown cause. So the zero of these shifts is unsure by about that much, and those from the blank were mostly more negative than the measured ones. This layer's mean shift is negative from the blank and positive from the stack with no layer, so the calculation doesn't show which way it moves a threshold.", "threshold_shift_of_all_cells_V": {"mean": -0.013, "standard_error": 0.08, "cells": 111, "mean_from_the_stack_with_no_layer": 0.24}, "r2SCAN": {"vacuum_step_hafnia_less_silica_eV": -0.903, "slab_gap_eV": 3.225, "highest_filled_state_shares": {"O": 0.94, "Si": 0.0, "Hf": 0.04, "B": 0.02, "Sn": 0.0}, "lowest_empty_state_shares": {"O": 0.56, "Si": 0.01, "Hf": 0.02, "B": 0.05, "Sn": 0.36}, "threshold_shift_V": -0.656, "largest_force_left_eV_per_angstrom": 0.115, "dopants": {"B": {"effective_coordination_number": 2.78, "oxygen_bond_angstrom": 1.356, "share_of_its_oxygens_on_Si": 0.19, "share_of_its_oxygens_on_Hf": 0.56}, "Sn": {"effective_coordination_number": 4.11, "oxygen_bond_angstrom": 1.969, "share_of_its_oxygens_on_Si": 0.22, "share_of_its_oxygens_on_Hf": 0.44}}, "Si_O_Si_bridges": 46, "oxygens_on_one_Si": 4, "O_O_bonds": 0}, "structure_from_the_learned_potentials": {"cell_angstrom": [10.5, 10.5, 29.0], "elements": "O O Si O O O O Si Si O O Si O O O Si O O Si Si Si O O Si O O O Si O O Si Si O O O O O Si Si O O O Si Si O O Si O O Si O O O O O O O O O Si O Si Si O O O O Si Si O O Si O Hf O Hf O Hf Hf O O Hf Hf O O O O Hf O O O O O O O Hf O Hf O Hf O Hf O O Hf O O Hf O O O Hf O Hf O O O O O Hf O O O Hf O O O O Hf Hf O Hf Hf Hf O O O Hf O O O O O Hf B O B O Sn O O O B O O B O Sn B O O B O O O", "tags": "011101000101001110010010000011001100010010101110111010100001101011110111112211121121222211222112111112122111222222221111121112121221121222211222111111111111111111111", "positions_angstrom": [[2.293, 9.936, 7.256], [7.943, 0.549, 10.022], [4.38, 7.799, 11.548], [2.703, 5.419, 10.806], [10.026, 10.475, 7.461], [9.613, 7.243, 12.103], [7.614, 9.796, 6.152], [3.198, 8.731, 6.661], [0.568, 2.601, 8.729], [3.991, 1.458, 12.72], [9.346, 1.275, 5.364], [4.238, 0.169, 11.742], [1.461, 1.271, 8.737], [9.196, 4.045, 5.496], [3.071, 4.076, 13.014], [6.594, 6.352, 9.829], [0.034, 8.127, 14.302], [6.15, 9.936, 8.308], [1.002, 10.329, 8.155], [7.73, 4.297, 11.697], [3.392, 6.002, 7.538], [3.493, 7.612, 7.814], [7.542, 4.677, 13.242], [0.441, 7.893, 5.861], [5.853, 1.203, 6.346], [0.282, 7.858, 7.503], [1.754, 5.787, 7.604], [6.083, 5.442, 6.803], [8.097, 6.984, 9.942], [5.441, 0.408, 10.723], [0.398, 6.431, 8.313], [9.341, 2.633, 6.285], [6.592, 4.97, 10.717], [3.467, 2.969, 10.662], [2.081, 8.043, 5.589], [0.166, 2.857, 7.187], [4.703, 9.292, 6.18], [2.924, 4.209, 9.764], [6.062, 10.117, 6.691], [10.09, 9.16, 5.28], [1.417, 2.178, 12.245], [6.029, 2.026, 8.807], [2.836, 5.572, 12.414], [9.2, 10.286, 6.056], [0.964, 9.39, 9.505], [1.443, 3.821, 9.26], [1.976, 9.2, 10.735], [9.614, 5.577, 7.717], [1.172, 8.834, 12.102], [2.983, 2.649, 12.208], [9.764, 2.428, 9.664], [6.267, 6.156, 8.246], [4.064, 6.616, 12.624], [4.55, 5.86, 6.336], [2.805, 0.061, 10.979], [10.116, 6.56, 5.349], [7.469, 5.895, 6.03], [5.995, 3.833, 6.807], [8.076, 2.392, 7.264], [6.406, 0.578, 9.469], [4.573, 9.2, 12.387], [9.087, 5.544, 6.141], [8.853, 1.682, 10.757], [3.85, 4.76, 8.507], [3.096, 8.045, 10.568], [6.926, 0.568, 15.915], [5.595, 7.393, 10.565], [9.374, 6.418, 10.744], [6.465, 2.39, 7.289], [7.802, 2.701, 11.46], [0.253, 6.575, 9.889], [0.51, 7.563, 12.824], [6.387, 4.998, 19.867], [8.044, 0.957, 19.648], [4.678, 0.582, 21.711], [8.17, 1.844, 23.29], [4.947, 7.865, 19.023], [1.19, 5.535, 19.564], [2.725, 2.943, 17.524], [6.416, 2.995, 23.718], [4.878, 5.355, 17.82], [6.378, 8.978, 18.182], [9.916, 4.43, 22.187], [9.842, 1.852, 19.407], [4.677, 5.832, 21.705], [9.923, 0.553, 23.664], [1.166, 0.587, 21.706], [4.672, 7.091, 23.287], [1.079, 1.666, 17.558], [9.105, 6.422, 15.332], [9.926, 8.245, 23.716], [8.173, 8.56, 21.903], [4.675, 8.559, 21.898], [4.652, 10.19, 18.031], [9.699, 8.573, 16.317], [4.671, 1.844, 23.29], [6.444, 2.16, 19.723], [4.443, 6.069, 19.658], [6.408, 10.051, 20.043], [6.344, 3.712, 18.027], [7.976, 9.541, 14.4], [1.168, 1.844, 23.288], [2.762, 1.911, 19.442], [1.167, 3.311, 21.897], [1.169, 7.095, 23.283], [2.945, 9.927, 20.005], [8.381, 4.458, 18.126], [9.937, 2.94, 17.554], [6.426, 0.554, 23.661], [4.67, 3.306, 21.895], [2.919, 5.802, 23.649], [9.923, 9.682, 22.19], [8.166, 5.837, 21.706], [2.918, 4.425, 22.184], [8.167, 3.31, 21.899], [1.161, 5.835, 21.703], [6.576, 4.187, 16.093], [2.997, 4.633, 20.063], [7.803, 7.573, 18.735], [9.694, 8.693, 18.443], [10.211, 6.872, 19.032], [2.92, 8.242, 23.715], [1.115, 9.416, 18.245], [4.628, 1.019, 19.552], [9.934, 4.65, 20.194], [6.421, 5.802, 23.663], [8.158, 10.081, 18.143], [6.42, 8.244, 23.72], [3.112, 8.664, 18.118], [6.426, 9.677, 22.192], [8.178, 0.586, 21.708], [1.156, 0.631, 19.451], [8.372, 5.803, 19.553], [6.419, 4.429, 22.189], [3.14, 1.685, 15.88], [9.918, 2.996, 23.716], [2.92, 0.553, 23.657], [8.172, 7.092, 23.291], [2.919, 2.994, 23.715], [3.442, 7.036, 16.854], [9.87, 9.854, 20.094], [1.172, 8.562, 21.893], [9.916, 5.803, 23.659], [2.923, 9.678, 22.19], [0.455, 1.303, 12.669], [6.51, 8.767, 16.165], [7.96, 1.151, 16.565], [9.657, 3.602, 15.695], [9.79, 10.149, 14.857], [1.012, 4.173, 18.082], [0.637, 0.638, 13.862], [9.301, 1.01, 16.222], [7.092, 9.738, 15.452], [4.677, 2.562, 18.017], [1.477, 6.286, 12.984], [2.966, 0.437, 16.003], [2.569, 7.044, 19.341], [8.16, 4.676, 15.116], [9.724, 7.569, 15.355], [3.103, 4.642, 16.488], [9.805, 1.065, 11.939], [3.775, 5.72, 16.939], [9.156, 4.879, 11.146], [2.766, 9.708, 16.18], [7.802, 2.09, 17.563]]}, "structure_after_r2SCAN": {"cell_angstrom": [10.5, 10.5, 29.0], "elements": "O O Si O O O O Si Si O O Si O O O Si O O Si Si Si O O Si O O O Si O O Si Si O O O O O Si Si O O O Si Si O O Si O O Si O O O O O O O O O Si O Si Si O O O O Si Si O O Si O Hf O Hf O Hf Hf O O Hf Hf O O O O Hf O O O O O O O Hf O Hf O Hf O Hf O O Hf O O Hf O O O Hf O Hf O O O O O Hf O O O Hf O O O O Hf Hf O Hf Hf Hf O O O Hf O O O O O Hf B O B O Sn O O O B O O B O Sn B O O B O O O", "tags": "011101000101001110010010000011001100010010101110111010100001101011110111112211121121222211222112111112122111222222221111121112121221121222211222111111111111111111111", "positions_angstrom": [[2.293, 9.936, 7.256], [7.94, 0.547, 10.019], [4.382, 7.798, 11.546], [2.678, 5.421, 10.811], [10.026, 10.475, 7.461], [9.609, 7.199, 12.117], [7.614, 9.796, 6.152], [3.198, 8.731, 6.661], [0.568, 2.601, 8.729], [3.978, 1.461, 12.705], [9.346, 1.275, 5.364], [4.234, 0.168, 11.735], [1.461, 1.271, 8.737], [9.196, 4.045, 5.496], [3.067, 4.085, 13.003], [6.598, 6.361, 9.82], [-0.018, 8.235, 14.252], [6.15, 9.936, 8.308], [1.002, 10.329, 8.155], [7.717, 4.305, 11.628], [3.392, 6.002, 7.538], [3.493, 7.612, 7.814], [7.482, 4.789, 13.129], [0.441, 7.893, 5.861], [5.853, 1.203, 6.346], [0.282, 7.858, 7.503], [1.754, 5.787, 7.604], [6.083, 5.442, 6.803], [8.096, 6.997, 9.949], [5.437, 0.413, 10.719], [0.398, 6.431, 8.313], [9.341, 2.633, 6.285], [6.587, 4.943, 10.627], [3.52, 2.993, 10.648], [2.081, 8.043, 5.589], [0.166, 2.857, 7.187], [4.703, 9.292, 6.18], [2.926, 4.218, 9.768], [6.062, 10.117, 6.691], [10.09, 9.16, 5.28], [1.433, 2.225, 12.126], [6.029, 2.026, 8.807], [2.822, 5.587, 12.422], [9.2, 10.286, 6.056], [0.969, 9.384, 9.492], [1.451, 3.814, 9.263], [1.977, 9.19, 10.724], [9.614, 5.577, 7.717], [1.147, 8.838, 12.07], [3.005, 2.672, 12.18], [9.755, 2.428, 9.648], [6.267, 6.156, 8.246], [4.067, 6.613, 12.616], [4.55, 5.86, 6.336], [2.81, 0.049, 10.959], [10.116, 6.56, 5.349], [7.469, 5.895, 6.03], [5.995, 3.833, 6.807], [8.076, 2.392, 7.264], [6.404, 0.58, 9.47], [4.575, 9.201, 12.376], [9.087, 5.544, 6.141], [8.846, 1.686, 10.744], [3.85, 4.76, 8.507], [3.096, 8.035, 10.564], [6.833, 0.954, 15.67], [5.596, 7.391, 10.563], [9.376, 6.414, 10.737], [6.465, 2.39, 7.289], [7.804, 2.702, 11.461], [0.252, 6.586, 9.884], [0.493, 7.588, 12.832], [6.234, 5.414, 19.668], [7.903, 1.372, 19.433], [4.528, 1.047, 21.506], [8.02, 2.308, 23.084], [4.796, 8.269, 18.794], [1.041, 5.957, 19.363], [2.595, 3.332, 17.289], [6.266, 3.46, 23.513], [4.688, 5.707, 17.635], [6.237, 9.385, 17.97], [9.766, 4.894, 21.982], [9.703, 2.276, 19.217], [4.527, 6.296, 21.5], [9.773, 1.018, 23.459], [1.016, 1.052, 21.501], [4.522, 7.556, 23.082], [0.939, 2.07, 17.352], [8.794, 6.785, 15.304], [9.775, 8.709, 23.511], [8.023, 9.024, 21.698], [4.524, 9.023, 21.693], [4.501, 10.589, 17.795], [9.581, 8.896, 16.179], [4.52, 2.309, 23.084], [6.304, 2.577, 19.5], [4.291, 6.484, 19.453], [6.256, 10.478, 19.82], [6.18, 4.098, 17.845], [7.908, 9.878, 14.21], [1.017, 2.309, 23.083], [2.618, 2.338, 19.219], [1.016, 3.776, 21.692], [1.019, 7.56, 23.078], [2.818, 10.37, 19.795], [8.22, 4.863, 17.914], [9.818, 3.351, 17.385], [6.276, 1.018, 23.456], [4.519, 3.77, 21.69], [2.769, 6.267, 23.444], [9.772, 10.146, 21.985], [8.015, 6.302, 21.501], [2.768, 4.89, 21.979], [8.017, 3.775, 21.694], [1.011, 6.3, 21.498], [6.389, 4.56, 15.911], [2.843, 5.065, 19.866], [7.655, 7.999, 18.564], [9.544, 9.1, 18.288], [10.052, 7.269, 18.816], [2.77, 8.706, 23.51], [0.963, 9.828, 18.07], [4.477, 1.411, 19.327], [9.786, 5.07, 19.981], [6.27, 6.267, 23.458], [8.017, 10.491, 17.923], [6.27, 8.708, 23.515], [2.96, 9.057, 17.907], [6.275, 10.142, 21.987], [8.028, 1.051, 21.503], [1.018, 1.058, 19.246], [8.218, 6.212, 19.342], [6.268, 4.893, 21.984], [2.984, 2.039, 15.658], [9.767, 3.46, 23.511], [2.77, 1.017, 23.452], [8.021, 7.556, 23.086], [2.769, 3.458, 23.51], [3.268, 7.405, 16.666], [9.708, 10.297, 19.898], [1.022, 9.026, 21.688], [9.766, 6.268, 23.454], [2.773, 10.142, 21.985], [0.486, 1.368, 12.596], [6.38, 9.166, 15.954], [7.862, 1.528, 16.344], [9.57, 3.981, 15.51], [9.713, 10.416, 14.753], [0.898, 4.586, 17.877], [0.682, 0.764, 13.818], [9.201, 1.367, 16.003], [6.994, 10.116, 15.237], [4.535, 2.923, 17.783], [1.476, 6.318, 13.001], [2.796, 0.793, 15.775], [2.414, 7.474, 19.152], [8.013, 4.985, 15.003], [9.576, 7.832, 15.264], [2.969, 5.016, 16.221], [9.82, 1.076, 11.914], [3.612, 6.091, 16.725], [9.154, 4.862, 11.079], [2.593, 10.064, 15.96], [7.692, 2.477, 17.333]]}, "run_times": ["melt and quench of 2 cells with the learned potential PET-MAD, 64 runs (165 atoms): 3,891 to 7,274 s each on 4 vCPUs (AMD EPYC).", "r²SCAN relaxation, 127 runs (165 atoms): 132 to 909 s each on 16 vCPUs (AMD EPYC, Intel Xeon).", "HSE06 single point, 4 runs (165 atoms): 714 to 772 s each on 16 vCPUs (Intel Xeon)."]}